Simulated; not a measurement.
{"series": "BHN(CH3)2* → BN(CH3)2* + H*, on the clean faces of conductors", "what_changes": "the face", "about": "These values are gathered from the members' own records, and the series may have further members that aren't given here. A pair of members is compared in the methods that have both. The methods disagree on it if two put it in opposite orders, each by more than any stated margin, and it's otherwise too close to tell if one is within that margin. Signs are counted likewise. A percentage is null where the mean size is within the margin. Agreement between methods doesn't show that they're right.", "quantities": [{"quantity": "the reaction's energy, in eV", "methods_and_checks": ["Plane-wave PAW DFT. rev-vdW-DF2 made the structures and vibrations, from starts that learned potentials proposed, and r²SCAN+rVV10, optB88-vdW and RPBE are single points on those structures. optB88-vdW is close kin to rev-vdW-DF2, so their agreement shows little, and RPBE has no dispersion, so it binds large fragments too weakly. A star marks what is adsorbed. Each fragment is alone in its cell on a clean face, where a film that grows is crowded and rough. Energies are electronic, with no zero-point energy unless they say so. Against 9 binding energies of H, O and small molecules on Ru, Rh and Ir, derived from measurements, the mean absolute error was 0.33 eV (29% of the mean size) in rev-vdW-DF2, 0.49 (43%) in r²SCAN+rVV10, 0.33 (29%) in optB88-vdW and 0.29 (25%) in RPBE. In rev-vdW-DF2, all of them were too strong. RPBE's error is mostly that of NH₃ and two alkanes, which it binds too weakly or not at all. In rev-vdW-DF2, 7 differences between them of over 0.2 eV (0.61 on average) were 25% off, and 100% had the right sign. So rev-vdW-DF2 missed our pass mark (0.2 eV and 25%, with differences under 50% off and 85% right in sign). Trends between faces are barely tested. No measured case had a halogen, a precursor or a large ligand, or was on Mo or a compound."], "members": [{"member": "Mo(110)", "rev-vdW-DF2": -0.05, "r²SCAN+rVV10": -0.11, "optB88-vdW": -0.04, "RPBE": -0.05}, {"member": "Mo(111)", "rev-vdW-DF2": -0.13, "r²SCAN+rVV10": -0.16, "optB88-vdW": -0.14, "RPBE": -0.18}, {"member": "Mo(321)", "rev-vdW-DF2": -0.38, "r²SCAN+rVV10": -0.43, "optB88-vdW": -0.4, "RPBE": -0.44}, {"member": "W(110)", "rev-vdW-DF2": -0.1, "r²SCAN+rVV10": -0.19, "optB88-vdW": -0.08, "RPBE": -0.12}], "agreement": {"margin": 0.05, "all methods but RPBE": {"on_each_member's_sign": {"agree": 3, "disagree": 0, "too_close_to_tell": 1}, "on_each_pair's_order": {"agree": 3, "disagree": 0, "too_close_to_tell": 3}}, "all methods": {"on_each_member's_sign": {"agree": 3, "disagree": 0, "too_close_to_tell": 1}, "on_each_pair's_order": {"agree": 3, "disagree": 0, "too_close_to_tell": 3}}, "r²SCAN+rVV10 against rev-vdW-DF2": {"on_each_member's_sign": {"agree": 3, "disagree": 0, "too_close_to_tell": 1}, "on_each_pair's_order": {"agree": 3, "disagree": 0, "too_close_to_tell": 3}, "mean_difference": -0.0575, "mean_absolute_difference_as_percent_of_the_mean_size": 34.8, "mean_absolute_difference_in_changes_between_members_as_percent_of_their_mean_size": 18.6}, "optB88-vdW against rev-vdW-DF2": {"on_each_member's_sign": {"agree": 3, "disagree": 0, "too_close_to_tell": 1}, "on_each_pair's_order": {"agree": 4, "disagree": 0, "too_close_to_tell": 2}, "mean_difference": 0.0, "mean_absolute_difference_as_percent_of_the_mean_size": 9.1, "mean_absolute_difference_in_changes_between_members_as_percent_of_their_mean_size": 13.7}, "RPBE against rev-vdW-DF2": {"on_each_member's_sign": {"agree": 3, "disagree": 0, "too_close_to_tell": 1}, "on_each_pair's_order": {"agree": 4, "disagree": 0, "too_close_to_tell": 2}, "mean_difference": -0.0325, "mean_absolute_difference_as_percent_of_the_mean_size": 19.7, "mean_absolute_difference_in_changes_between_members_as_percent_of_their_mean_size": 20.6}}}, {"quantity": "the barrier, as the rise from the reactants to the highest of them, the top and the products, in eV", "methods_and_checks": ["Plane-wave PAW DFT. rev-vdW-DF2 made the structures and vibrations, from starts that learned potentials proposed, and r²SCAN+rVV10, optB88-vdW and RPBE are single points on those structures. optB88-vdW is close kin to rev-vdW-DF2, so their agreement shows little, and RPBE has no dispersion, so it binds large fragments too weakly. A star marks what is adsorbed. Each fragment is alone in its cell on a clean face, where a film that grows is crowded and rough. Energies are electronic, with no zero-point energy unless they say so. Against 15 barriers of small molecules on Ru, Rh, Ir and NiAl, derived from measurements (three are those of functionals that match molecular beams, one of them RPBE), the mean absolute error was 0.41 eV (46% of the mean size) in rev-vdW-DF2, 0.50 (55%) in r²SCAN+rVV10, 0.35 (39%) in optB88-vdW and 0.16 (18%) in RPBE. On average rev-vdW-DF2 put the 7 from the gas 0.56 eV (77%) too low, the 5 splittings on the surface 0.29 eV (31%) too low and the 3 recombinations 0.28 eV (22%) too high. In rev-vdW-DF2, 29 differences between them of over 0.2 eV (0.87 on average) were 58% off, and 86% had the right sign. So rev-vdW-DF2 missed our pass mark (0.2 eV and 25%, with differences under 50% off and 85% right in sign). RPBE met it. Trends between faces are barely tested. No measured case had a halogen, a precursor or a large ligand, or was on Mo or a silicide."], "members": [{"member": "Mo(110)", "rev-vdW-DF2": 0.33, "r²SCAN+rVV10": 0.3, "optB88-vdW": 0.36, "RPBE": 0.33}, {"member": "Mo(111)", "rev-vdW-DF2": 0.23, "r²SCAN+rVV10": 0.23, "optB88-vdW": 0.25, "RPBE": 0.23}, {"member": "Mo(321)", "rev-vdW-DF2": 0.15, "r²SCAN+rVV10": 0.15, "optB88-vdW": 0.19, "RPBE": 0.16}, {"member": "W(110)", "rev-vdW-DF2": 0.38, "r²SCAN+rVV10": 0.34, "optB88-vdW": 0.41, "RPBE": 0.38}], "agreement": {"margin": 0.05, "all methods but RPBE": {"on_each_member's_sign": {"agree": 4, "disagree": 0}, "on_each_pair's_order": {"agree": 5, "disagree": 0, "too_close_to_tell": 1}}, "all methods": {"on_each_member's_sign": {"agree": 4, "disagree": 0}, "on_each_pair's_order": {"agree": 5, "disagree": 0, "too_close_to_tell": 1}}, "r²SCAN+rVV10 against rev-vdW-DF2": {"on_each_member's_sign": {"agree": 4, "disagree": 0}, "on_each_pair's_order": {"agree": 5, "disagree": 0, "too_close_to_tell": 1}, "mean_difference": -0.0175, "mean_absolute_difference_as_percent_of_the_mean_size": 6.4, "mean_absolute_difference_in_changes_between_members_as_percent_of_their_mean_size": 19.0}, "optB88-vdW against rev-vdW-DF2": {"on_each_member's_sign": {"agree": 4, "disagree": 0}, "on_each_pair's_order": {"agree": 5, "disagree": 0, "too_close_to_tell": 1}, "mean_difference": 0.03, "mean_absolute_difference_as_percent_of_the_mean_size": 11.0, "mean_absolute_difference_in_changes_between_members_as_percent_of_their_mean_size": 7.6}, "RPBE against rev-vdW-DF2": {"on_each_member's_sign": {"agree": 4, "disagree": 0}, "on_each_pair's_order": {"agree": 5, "disagree": 0, "too_close_to_tell": 1}, "mean_difference": 0.0025, "mean_absolute_difference_as_percent_of_the_mean_size": 0.9, "mean_absolute_difference_in_changes_between_members_as_percent_of_their_mean_size": 3.8}}}]}